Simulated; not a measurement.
{"material": "amorphous SiO₂/largely crystalline HfO₂ with an oxide layer of 75% B and 25% Lu", "family": "dipole layers between amorphous silica and largely crystalline hafnia", "design": {"dopant": "Lu", "codopant": "B", "share": 75}, "added_cations_1e14_per_cm2": {"B": 5.44, "Lu": 1.81}, "method": "Learned potentials made this structure. NEP89 quenched the two films, and PET-MAD relaxed them, and then, with every mass set to 25 u, melted the middle of the stack at 5000 K, held it at 3200 K for 4.5 ps, cooled it to 1400 K in 9 ps and then to 100 K, and relaxed it. r²SCAN at 500 eV (PAW, Γ point, dipole correction) then relaxed it for up to 12 steps, towards 0.12 eV/Å. Atoms tagged 0 stayed where the potentials put them, and those tagged 2 moved as one body. The undoped stacks' and crystalline oxides' values were calculated beforehand in the DFT code, with the same PAW files. A threshold shift is the vacuum step of a blank, which is the same stack with a layer of HfO₂, less this stack's.", "check_against_measurements": "This method missed its check: for six elements, differences between mean shifts were 0.32 V off, where 0.25 was allowed and predicting no change gives 0.44. That supports a large change's direction, and not its size. The other quantities are unchecked. No measured shift was compared for B. No measured shift was compared for Lu.", "limits": "There is no silicon channel, gate metal or fixed charge, and the layer was put at the interface by hand. The potentials have no explicit long-range electrostatics. PET-MAD's energies favour large dipoles more than r²SCAN's do, so it probably exaggerates differences between layers. The slab's free faces can set its gap. The melt's height is fixed by an assumed volume for each oxide, which the added thickness mostly repeats.", "note": "This is one small glass. Its step scatters from glass to glass by 0.6 to 1.2 V, depending on the layer, so only the mean of many is a prediction. A state's shares are as the DFT code divides it among the atoms, and another division would give other shares.", "zero_of_the_shifts": "The blank only adds HfO₂ to HfO₂, which should shift nothing, yet its vacuum step lies 0.26 ± 0.05 V from that of the stack with no layer, for an unknown cause. So the zero of these shifts is unsure by about that much, and those from the blank were mostly more negative than the measured ones. This layer's mean shift is negative from the blank and positive from the stack with no layer, so the calculation doesn't show which way it moves a threshold.", "threshold_shift_of_all_cells_V": {"mean": -0.133, "standard_error": 0.079, "cells": 128, "mean_from_the_stack_with_no_layer": 0.132}, "r2SCAN": {"vacuum_step_hafnia_less_silica_eV": -1.655, "slab_gap_eV": 4.274, "highest_filled_state_shares": {"O": 0.94, "Si": 0.0, "Hf": 0.05, "Lu": 0.0, "B": 0.0}, "lowest_empty_state_shares": {"O": 0.4, "Si": 0.0, "Hf": 0.6, "Lu": 0.0, "B": 0.0}, "threshold_shift_V": -0.203, "largest_force_left_eV_per_angstrom": 0.077, "dopants": {"B": {"effective_coordination_number": 2.92, "oxygen_bond_angstrom": 1.364, "share_of_its_oxygens_on_Si": 0.27, "share_of_its_oxygens_on_Hf": 0.47}, "Lu": {"effective_coordination_number": 6.13, "oxygen_bond_angstrom": 2.238, "share_of_its_oxygens_on_Si": 0.0, "share_of_its_oxygens_on_Hf": 0.67}}, "Si_O_Si_bridges": 45, "oxygens_on_one_Si": 6, "O_O_bonds": 0}, "structure_from_the_learned_potentials": {"cell_angstrom": [10.5, 10.5, 29.0], "elements": "O O Si O Si O O O O O Si Si O O O O O O O Si O O Si O O O O O Si O O O O Si O Si O Si O O Si O O O Si O O O Si O Si Si Si Si Si O O O O O O O O O Si Si Si Si O Si O Si Hf O O O Hf Hf O O O O O O Hf Hf O O O O O O O O O O O O O O O Hf Hf O O Hf Hf O O Hf Hf O O O Hf O O Hf Hf Hf O Hf O O O O O Hf O O Hf Hf O Hf O O O O Hf Hf O O Hf Hf O O Lu O Lu B O O O B O B O B O O O B B O", "tags": "00010011011110000011101100110101000001010110010010111111110011111000000011221221212122212111122122222211211112222122112211212112221121111212111211111111111111111111", "positions_angstrom": [[3.497, 2.172, 6.378], [4.709, 10.22, 8.705], [0.591, 2.062, 8.74], [7.469, 2.573, 9.546], [2.102, 1.363, 6.388], [1.678, 7.81, 5.28], [0.646, 2.146, 10.378], [3.154, 4.26, 12.064], [9.574, 1.588, 8.396], [8.592, 0.37, 10.538], [6.776, 4.003, 9.862], [9.205, 5.195, 11.439], [5.399, 3.837, 10.677], [1.025, 2.388, 5.722], [9.637, 4.157, 6.471], [4.038, 8.484, 5.932], [7.383, 0.137, 8.347], [5.687, 0.768, 6.538], [4.797, 6.694, 10.794], [3.782, 3.764, 10.642], [10.15, 5.884, 10.299], [10.448, 8.305, 9.013], [4.569, 1.13, 9.763], [7.758, 4.834, 10.82], [1.365, 6.654, 7.66], [8.922, 6.267, 8.091], [8.283, 7.709, 10.301], [2.333, 7.526, 9.897], [2.509, 8.99, 6.038], [8.924, 9.125, 12.468], [2.26, 10.498, 5.512], [3.379, 2.154, 10.42], [4.19, 7.248, 8.308], [8.236, 1.189, 9.215], [9.948, 6.637, 5.745], [6.011, 10.142, 7.679], [7.526, 5.428, 6.051], [3.653, 6.563, 9.665], [5.747, 3.474, 6.452], [4.852, 0.355, 13.527], [4.978, 2.168, 6.992], [8.934, 6.411, 12.508], [9.852, 3.831, 11.986], [4.911, 2.234, 8.635], [9.001, 5.64, 6.599], [6.648, 7.793, 12.347], [5.216, 6.1, 6.412], [1.629, 1.094, 7.936], [0.191, 2.435, 11.922], [0.963, 3.523, 8.099], [5.272, 6.944, 12.319], [9.451, 7.056, 9.387], [5.862, 1.294, 12.674], [2.318, 3.904, 13.398], [8.202, 7.768, 11.937], [3.317, 4.951, 9.591], [1.302, 6.583, 16.044], [1.382, 2.668, 12.993], [6.573, 4.87, 8.505], [2.074, 9.091, 7.59], [7.359, 0.712, 12.863], [5.506, 0.925, 11.072], [9.922, 1.162, 12.556], [4.705, 5.653, 16.062], [8.689, 0.2, 12.131], [6.244, 4.941, 6.898], [4.938, 7.596, 6.94], [1.471, 7.997, 8.586], [6.199, 8.6, 7.212], [1.042, 6.544, 6.061], [1.518, 5.007, 5.778], [0.704, 3.779, 6.497], [9.7, 3.94, 19.564], [3.35, 2.082, 18.867], [6.354, 6.499, 21.905], [9.854, 3.976, 21.715], [6.516, 3.987, 19.655], [8.103, 5.384, 22.197], [8.099, 9.263, 23.651], [8.114, 5.176, 20.118], [6.353, 3.975, 21.713], [8.155, 10.468, 20.086], [2.853, 6.499, 21.907], [2.688, 4.986, 18.061], [4.603, 5.385, 22.197], [1.102, 0.136, 22.183], [8.106, 6.824, 23.717], [2.859, 7.557, 17.865], [9.852, 1.256, 21.897], [8.56, 3.199, 17.822], [0.716, 10.293, 16.32], [9.028, 9.289, 16.133], [4.575, 4.818, 19.903], [4.6, 9.264, 23.655], [4.603, 6.823, 23.72], [0.822, 2.752, 19.278], [6.35, 9.227, 21.701], [4.601, 4.01, 23.666], [9.853, 6.502, 21.895], [4.601, 1.568, 23.712], [9.853, 9.23, 21.699], [6.354, 7.974, 23.288], [4.449, 6.054, 17.943], [4.582, 10.22, 20.076], [2.853, 9.225, 21.701], [5.518, 4.283, 14.666], [8.091, 5.099, 16.957], [8.128, 2.603, 20.157], [10.242, 8.025, 17.662], [1.102, 5.384, 22.196], [9.853, 7.972, 23.282], [1.104, 4.01, 23.668], [1.102, 1.568, 23.714], [8.132, 8.058, 19.39], [2.853, 7.973, 23.288], [2.852, 1.251, 21.896], [2.984, 10.118, 17.93], [4.633, 1.061, 17.627], [9.853, 2.718, 23.295], [6.352, 2.717, 23.293], [4.794, 2.618, 16.169], [2.633, 3.743, 19.633], [8.101, 4.01, 23.669], [1.034, 5.166, 20.058], [2.851, 3.975, 21.712], [4.921, 7.734, 19.195], [4.138, 7.983, 12.851], [4.601, 0.135, 22.181], [1.098, 6.823, 23.717], [6.352, 1.251, 21.899], [7.841, 1.376, 18.615], [1.086, 6.389, 18.245], [8.102, 1.568, 23.716], [2.974, 8.948, 19.567], [2.55, 1.914, 16.339], [6.02, 2.338, 18.587], [7.351, 4.385, 15.326], [1.101, 9.263, 23.654], [9.861, 9.042, 19.567], [8.102, 0.138, 22.182], [1.159, 10.353, 19.939], [1.09, 7.827, 19.726], [6.409, 9.045, 19.581], [2.852, 2.717, 23.291], [6.432, 5.295, 18.068], [8.451, 6.982, 16.39], [1.418, 1.128, 18.082], [5.752, 2.775, 13.252], [2.274, 8.86, 16.216], [1.655, 6.328, 14.777], [9.948, 5.258, 17.962], [5.372, 5.663, 13.256], [2.12, 7.498, 14.124], [3.48, 2.631, 15.733], [3.084, 9.523, 14.263], [3.132, 8.277, 13.641], [1.551, 5.173, 14.053], [9.943, 10.126, 16.727], [4.51, 10.319, 15.888], [9.613, 0.26, 17.946], [6.393, 10.415, 18.049], [4.256, 10.302, 14.578], [9.192, 8.034, 16.704], [3.359, 3.448, 14.583]]}, "structure_after_r2SCAN": {"cell_angstrom": [10.5, 10.5, 29.0], "elements": "O O Si O Si O O O O O Si Si O O O O O O O Si O O Si O O O O O Si O O O O Si O Si O Si O O Si O O O Si O O O Si O Si Si Si Si Si O O O O O O O O O Si Si Si Si O Si O Si Hf O O O Hf Hf O O O O O O Hf Hf O O O O O O O O O O O O O O O Hf Hf O O Hf Hf O O Hf Hf O O O Hf O O Hf Hf Hf O Hf O O O O O Hf O O Hf Hf O Hf O O O O Hf Hf O O Hf Hf O O Lu O Lu B O O O B O B O B O O O B B O", "tags": "00010011011110000011101100110101000001010110010010111111110011111000000011221221212122212111122122222211211112222122112211212112221121111212111211111111111111111111", "positions_angstrom": [[3.497, 2.172, 6.378], [4.709, 10.22, 8.705], [0.591, 2.062, 8.74], [7.475, 2.571, 9.539], [2.102, 1.363, 6.388], [1.678, 7.81, 5.28], [0.645, 2.097, 10.369], [3.158, 4.21, 12.027], [9.574, 1.588, 8.396], [8.581, 0.364, 10.537], [6.788, 4.0, 9.856], [9.236, 5.166, 11.428], [5.409, 3.822, 10.659], [1.025, 2.388, 5.722], [9.637, 4.157, 6.471], [4.038, 8.484, 5.932], [7.383, 0.137, 8.347], [5.687, 0.768, 6.538], [4.837, 6.66, 10.736], [3.798, 3.728, 10.606], [10.173, 5.867, 10.288], [10.448, 8.305, 9.013], [4.568, 1.105, 9.732], [7.784, 4.814, 10.817], [1.365, 6.654, 7.66], [8.922, 6.267, 8.091], [8.293, 7.675, 10.302], [2.338, 7.504, 9.892], [2.509, 8.99, 6.038], [8.956, 9.086, 12.446], [2.26, 10.498, 5.512], [3.392, 2.113, 10.411], [4.19, 7.248, 8.308], [8.236, 1.189, 9.215], [9.948, 6.637, 5.745], [6.011, 10.142, 7.679], [7.526, 5.428, 6.051], [3.655, 6.536, 9.647], [5.747, 3.474, 6.452], [4.751, 0.206, 13.356], [4.978, 2.168, 6.992], [8.967, 6.374, 12.506], [9.887, 3.799, 11.97], [4.911, 2.234, 8.635], [9.001, 5.64, 6.599], [6.67, 7.751, 12.331], [5.216, 6.1, 6.412], [1.629, 1.094, 7.936], [0.172, 2.373, 11.903], [0.963, 3.523, 8.099], [5.331, 6.85, 12.262], [9.466, 7.043, 9.385], [5.821, 1.15, 12.595], [2.306, 3.778, 13.322], [8.226, 7.727, 11.935], [3.32, 4.923, 9.566], [1.296, 6.461, 15.847], [1.414, 2.518, 12.923], [6.573, 4.87, 8.505], [2.074, 9.091, 7.59], [7.312, 0.588, 12.866], [5.541, 0.841, 10.99], [9.866, 1.141, 12.568], [4.686, 5.491, 15.881], [8.666, 0.151, 12.123], [6.244, 4.941, 6.898], [4.938, 7.596, 6.94], [1.471, 7.997, 8.586], [6.199, 8.6, 7.212], [1.042, 6.544, 6.061], [1.518, 5.007, 5.778], [0.704, 3.779, 6.497], [9.681, 3.642, 19.335], [3.32, 1.807, 18.641], [6.325, 6.182, 21.677], [9.825, 3.659, 21.487], [6.494, 3.678, 19.427], [8.075, 5.066, 21.969], [8.07, 8.946, 23.423], [8.094, 4.87, 19.881], [6.325, 3.657, 21.485], [8.124, 10.167, 19.857], [2.824, 6.181, 21.679], [2.664, 4.713, 17.837], [4.574, 5.067, 21.969], [1.073, -0.181, 21.955], [8.078, 6.507, 23.489], [2.832, 7.289, 17.711], [9.824, 0.938, 21.669], [8.507, 2.918, 17.617], [0.686, 9.994, 16.092], [8.999, 8.99, 15.903], [4.547, 4.522, 19.686], [4.572, 8.946, 23.427], [4.574, 6.506, 23.492], [0.801, 2.464, 19.052], [6.322, 8.91, 21.474], [4.572, 3.693, 23.438], [9.824, 6.184, 21.667], [4.572, 1.251, 23.484], [9.825, 8.913, 21.472], [6.325, 7.656, 23.06], [4.428, 5.786, 17.77], [4.553, 9.935, 19.842], [2.824, 8.907, 21.473], [5.503, 4.132, 14.508], [8.078, 4.811, 16.754], [8.121, 2.292, 19.935], [10.185, 7.74, 17.465], [1.073, 5.067, 21.968], [9.825, 7.654, 23.054], [1.075, 3.693, 23.44], [1.074, 1.25, 23.486], [8.102, 7.755, 19.186], [2.824, 7.656, 23.06], [2.823, 0.934, 21.668], [2.954, 9.85, 17.715], [4.618, 0.764, 17.439], [9.824, 2.4, 23.067], [6.324, 2.399, 23.065], [4.764, 2.366, 16.024], [2.607, 3.464, 19.401], [8.073, 3.692, 23.442], [1.005, 4.873, 19.834], [2.822, 3.657, 21.484], [4.923, 7.445, 18.985], [4.158, 7.798, 12.848], [4.572, -0.182, 21.953], [1.069, 6.506, 23.489], [6.324, 0.934, 21.671], [7.823, 1.077, 18.392], [1.056, 6.113, 18.04], [8.074, 1.251, 23.488], [2.922, 8.68, 19.353], [2.497, 1.682, 16.111], [5.999, 2.018, 18.397], [7.344, 4.113, 15.123], [1.073, 8.945, 23.426], [9.825, 8.74, 19.35], [8.074, -0.18, 21.954], [1.134, 10.056, 19.698], [1.038, 7.527, 19.537], [6.39, 8.753, 19.354], [2.824, 2.4, 23.063], [6.397, 4.976, 17.847], [8.416, 6.69, 16.174], [1.386, 0.86, 17.833], [5.658, 2.63, 13.137], [2.275, 8.604, 16.024], [1.575, 6.186, 14.568], [9.962, 4.938, 17.708], [5.49, 5.528, 13.123], [2.013, 7.319, 13.847], [3.458, 2.429, 15.588], [2.951, 9.382, 14.044], [3.046, 8.12, 13.466], [1.437, 5.002, 13.915], [9.91, 9.832, 16.492], [4.443, 10.039, 15.679], [9.575, -0.01, 17.693], [6.374, 10.109, 17.812], [4.153, 10.111, 14.378], [9.152, 7.743, 16.488], [3.332, 3.351, 14.517]]}, "run_times": ["melt and quench of 2 cells with the learned potential PET-MAD, 64 runs (164 atoms): 1,990 to 3,538 s each on 4 vCPUs (AMD EPYC, Intel Xeon).", "r²SCAN relaxation, 128 runs (164 atoms): 103 to 1,039 s each on 16 vCPUs (AMD EPYC, Intel Xeon).", "HSE06 single point, 4 runs (164 atoms): 439 to 869 s each on 16 vCPUs (AMD EPYC, Intel Xeon)."]}